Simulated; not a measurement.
{"formula": "ZnAl2VO6", "space_group": "C2/c", "property": "orbital make-up of the electronic states", "method": {"name": "r²SCAN+U (U = 1 eV on V), with Löwdin's projections of the states", "program": "our DFT code", "known_error": "In our tests on eleven compounds of Cr to Ni, VASP's U, which acts on other orbitals than our DFT code's, gave the d states 1 to 9 points more of the valence edge, in one made the lowest empty state another band's, and moved the d states' centre up by up to 0.4 eV and the anion's p down by up to 0.6 in the five where those were compared, while another choice of orbitals often changes a share by 10 to 60% of itself."}, "notes": ["Our DFT code projects the states on free atoms' orbitals, made orthogonal by Löwdin's method, and our own script averages over energy, so counts and shares are approximate.", "A shell's centre is the mean energy of the middle 80% of its filled states, over all its element's atoms, and its marks are the means around their 10% and 90% points. Its count includes its share of the bonds, so a formally empty shell has one too.", "What a shell has below the lowest energy that is counted, as in the 2s bands of N, O and F, is left out, so its count can be short.", "In our tests against measurement (in arXiv:1505.05245 and arXiv:2007.11150), r²SCAN put the d states of Zn and Cd 1.6 to 3.2 eV too high.", "Energies are from the valence-band top, and states are counted down to −12 eV, or −17 for Zn 3d. A shell may have gaps between its marks, so its centre is a mean and needn't be a level. Weight in a distant band can pull a mark far out, and the centre too.", "The U lowers the filled states of the shell that it acts on and raises the empty ones, so these figures depend on its size.", "The shares of the highest filled and the lowest empty state are means over any states that are degenerate with them. Those within 0.3 eV can differ, since a flatter band nearby can outweigh that state.", "The rest of the states lies in shells that aren't named, such as most elements' outer s, or in no orbital, as between the atoms. Most metals' empty p shells aren't projected on, so their neighbours' counts and shares take in part of that weight.", "The remaining notes are on the crystal's structure and ground state.", "r²SCAN+U can choose the wrong magnetic order, or give one to a crystal that really has none.", "A U can give moments to a compound with one d electron that really has none, as it does the metal SrVO₃, and VO₂, whose ions really pair."], "caution": "The crystal's structure or ground state is in some doubt; see the notes after the results.", "structure": {"cell": {"a": 10.142, "b": 8.097, "c": 5.672, "beta": 111.24}, "sites": [["Zn", "4e", 0, 0.2041, 0.25], ["Al", "8f", 0.2163, 0.0885, 0.7506], ["V", "4e", 0, 0.5977, 0.25], ["O", "8f", 0.0957, 0.3951, 0.1408], ["O", "8f", 0.1431, 0.2877, 0.7383], ["O", "8f", 0.1484, 0.0404, 0.4272]], "relaxed_in": "r²SCAN+U (U = 1 eV on V)", "starting_structure": "a calculated one from the Alexandria database"}, "values": {"filled_shells": {"Zn 3d": {"electrons_per_atom": 9.9, "centre_eV": -5.54, "lower_mark_eV": -6.5, "upper_mark_eV": -3.3}, "Al 3p": {"electrons_per_atom": 0.7, "centre_eV": -5.03, "lower_mark_eV": -6.5, "upper_mark_eV": -2.9}, "V 3d": {"electrons_per_atom": 2.9, "centre_eV": -3.67, "lower_mark_eV": -6.4, "upper_mark_eV": -0.2}, "O 2p": {"electrons_per_atom": 5.1, "centre_eV": -3.99, "lower_mark_eV": -6.5, "upper_mark_eV": -2.0}}, "shares_within_0.3_eV_of_the_valence_band_top_percent": {"V 3d": 65, "O 2p": 30, "Al 3p": 1, "the rest": 3}, "shares_within_0.3_eV_of_the_conduction_band_bottom_percent": {"V 3d": 77, "O 2p": 19, "Al 3p": 1, "the rest": 3}, "shares_of_the_highest_filled_state_percent": {"V 3d": 59, "O 2p": 37, "Al 3p": 1, "Zn 3d": 1, "the rest": 2}, "shares_of_the_lowest_empty_state_percent": {"V 3d": 78, "O 2p": 15, "Al 3p": 2, "the rest": 5}, "other_spins_edge_below_the_valence_band_top_eV": 1.38, "other_spins_edge_above_the_conduction_band_bottom_eV": 0.77, "top_and_bottom_have_opposite_spins": false}, "ground_state": {"method": "r²SCAN+U", "program": "our DFT code", "energy_above_hull_meV_per_atom": 104, "magnetic_order": "ferromagnetic"}, "notes_on_the_results": {"notes": ["The remaining notes are on the crystal's structure and ground state.", "The electrons with a U may settle in several states, and this is the lowest that a search found in this cell."]}, "run_times": {"this_property": ["Our DFT code, r²SCAN+U single point with density of states (20 atoms, 80 k-points, 891-point k-mesh for the density of states, spin-polarised): 58 s on 16 vCPUs (AMD EPYC)."]}}